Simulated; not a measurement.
{"formula": "C18H21O6P", "space_group": "P1", "property": "electric field gradients and quadrupole couplings", "method": {"name": "r²SCAN+rVV10", "program": "dft", "known_error": "In our tests on 74 crystals, 83 quadrupole couplings of various elements lay typically 10% from the measured ones, and within 25% four times in five, though small ones can be far off."}, "notes": ["The gradients are for atoms at rest. Vzz is the tensor's principal value of largest size. A coupling is the size of eQVzz/h, for the isotope's tabulated quadrupole moment Q (Stone, IAEA, INDC(NDS)-0833, 2021). A site's number counts its element's sites in the structure's order.", "Our tests had no ²H. Where water or a CH₃, NH₃ or NH₄ group turns, a measured coupling is an average, and can be far smaller.", "The remaining notes are on the crystal's structure and ground state.", "In a crystal of molecules, the gap in r²SCAN+rVV10 was typically 35 to 45% narrower than by G₀W₀ in our tests."], "caution": "Some of these results are doubtful; see the notes after them.", "structure": {"cell": {"a": 7.116, "b": 7.706, "c": 8.388, "alpha": 70.85, "beta": 87.49, "gamma": 77.8}, "sites": [["C", "1a", 0, 0, 0], ["C", "1a", -0.068, 0.9475, 0.1784], ["C", "1a", 0.0163, 0.3063, 0.3745], ["C", "1a", 0.0665, 0.5332, 0.7162], ["C", "1a", 0.0831, 0.3561, 0.2097], ["C", "1a", 0.1628, 0.6588, 0.7741], ["C", "1a", 0.1232, 0.1528, 0.4991], ["C", "1a", 0.2525, 0.2526, 0.17], ["C", "1a", 0.2921, 0.0493, 0.4584], ["C", "1a", 0.3569, 0.098, 0.2941], ["C", "1a", 0.492, 0.4547, 0.4427], ["C", "1a", 0.5511, 0.8584, 0.9646], ["C", "1a", 0.6039, 0.7425, 0.8713], ["C", "1a", 0.5939, 0.359, 0.6113], ["C", "1a", 0.6165, 0.572, 0.1454], ["C", "1a", 0.644, 0.5561, 0.9889], ["C", "1a", 0.6492, 0.4327, 0.3167], ["C", "1a", 0.8349, 0.4219, 0.4169], ["H", "1a", -0.0118, 0.1518, 0.95], ["H", "1a", 0.0027, 0.4771, 0.1135], ["H", "1a", 0.0819, 0.8032, 0.7269], ["H", "1a", 0.1499, 0.9314, 0.9949], ["H", "1a", 0.0746, 0.1152, 0.6276], ["H", "1a", 0.0212, 0.9815, 0.2619], ["H", "1a", 0.1711, 0.6153, 0.9116], ["H", "1a", 0.1467, 0.388, 0.758], ["H", "1a", 0.309, 0.6523, 0.7288], ["H", "1a", 0.3036, 0.2931, 0.0418], ["H", "1a", 0.3747, 0.93, 0.5547], ["H", "1a", 0.3705, 0.393, 0.4333], ["H", "1a", 0.437, 0.6022, 0.4305], ["H", "1a", 0.509, 1.0089, 0.933], ["H", "1a", 0.4874, 0.0133, 0.2659], ["H", "1a", 0.6165, 0.7826, 0.7359], ["H", "1a", 0.6654, 0.2939, 0.3028], ["H", "1a", 0.6859, 0.4265, 0.9605], ["H", "1a", 0.9109, -0.0392, 0.9203], ["H", "1a", 0.7822, 1.0161, 0.1852], ["H", "1a", 0.9189, 0.5387, 0.7581], ["P", "1a", 0.8752, 0.6499, 0.4224], ["O", "1a", 0.0662, 0.5952, 0.5324], ["O", "1a", 0.529, 0.3067, 0.7496], ["O", "1a", 0.5567, 0.7567, 0.1322], ["O", "1a", 0.7079, 0.7559, 0.4846], ["O", "1a", 0.7883, 0.333, 0.5918], ["O", "1a", 0.9435, 0.7449, 0.2397]], "relaxed_in": "r²SCAN+rVV10", "starting_structure": "a measured one from the Crystallography Open Database"}, "values": {"sites": {"C1": {"Vzz_1e21_V_per_m2": 0.75, "asymmetry": 0.37}, "C2": {"Vzz_1e21_V_per_m2": 5.4, "asymmetry": 0.09}, "C3": {"Vzz_1e21_V_per_m2": 2.23, "asymmetry": 0.82}, "C4": {"Vzz_1e21_V_per_m2": 5.36, "asymmetry": 0.1}, "C5": {"Vzz_1e21_V_per_m2": 2.83, "asymmetry": 0.17}, "C6": {"Vzz_1e21_V_per_m2": 0.64, "asymmetry": 0.33}, "C7": {"Vzz_1e21_V_per_m2": 2.85, "asymmetry": 0.17}, "C8": {"Vzz_1e21_V_per_m2": 3.05, "asymmetry": 0.13}, "C9": {"Vzz_1e21_V_per_m2": 3.27, "asymmetry": 0.06}, "C10": {"Vzz_1e21_V_per_m2": 3.23, "asymmetry": 0.02}, "C11": {"Vzz_1e21_V_per_m2": 1.21, "asymmetry": 0.84}, "C12": {"Vzz_1e21_V_per_m2": -3.35, "asymmetry": 0.99}, "C13": {"Vzz_1e21_V_per_m2": 2.01, "asymmetry": 0.51}, "C14": {"Vzz_1e21_V_per_m2": -4.05, "asymmetry": 0.79}, "C15": {"Vzz_1e21_V_per_m2": 3.23, "asymmetry": 0.69}, "C16": {"Vzz_1e21_V_per_m2": 1.71, "asymmetry": 0.24}, "C17": {"Vzz_1e21_V_per_m2": 1.17, "asymmetry": 0.87}, "C18": {"Vzz_1e21_V_per_m2": 4.14, "asymmetry": 0.11}, "H1": {"Vzz_1e21_V_per_m2": 2.83, "asymmetry": 0.04, "isotope": "2H", "quadrupole_coupling_size_MHz": 0.196, "highest_NQR_line_MHz": 0.149}, "H2": {"Vzz_1e21_V_per_m2": 2.86, "asymmetry": 0.08, "isotope": "2H", "quadrupole_coupling_size_MHz": 0.198, "highest_NQR_line_MHz": 0.152}, "H3": {"Vzz_1e21_V_per_m2": 2.84, "asymmetry": 0.03, "isotope": "2H", "quadrupole_coupling_size_MHz": 0.196, "highest_NQR_line_MHz": 0.149}, "H4": {"Vzz_1e21_V_per_m2": 2.78, "asymmetry": 0.03, "isotope": "2H", "quadrupole_coupling_size_MHz": 0.192, "highest_NQR_line_MHz": 0.146}, "H5": {"Vzz_1e21_V_per_m2": 2.89, "asymmetry": 0.06, "isotope": "2H", "quadrupole_coupling_size_MHz": 0.2, "highest_NQR_line_MHz": 0.153}, "H6": {"Vzz_1e21_V_per_m2": 2.66, "asymmetry": 0.08, "isotope": "2H", "quadrupole_coupling_size_MHz": 0.183, "highest_NQR_line_MHz": 0.141}, "H7": {"Vzz_1e21_V_per_m2": 2.83, "asymmetry": 0.03, "isotope": "2H", "quadrupole_coupling_size_MHz": 0.196, "highest_NQR_line_MHz": 0.148}, "H8": {"Vzz_1e21_V_per_m2": 2.69, "asymmetry": 0.09, "isotope": "2H", "quadrupole_coupling_size_MHz": 0.186, "highest_NQR_line_MHz": 0.144}, "H9": {"Vzz_1e21_V_per_m2": 2.83, "asymmetry": 0.03, "isotope": "2H", "quadrupole_coupling_size_MHz": 0.196, "highest_NQR_line_MHz": 0.148}, "H10": {"Vzz_1e21_V_per_m2": 2.84, "asymmetry": 0.07, "isotope": "2H", "quadrupole_coupling_size_MHz": 0.196, "highest_NQR_line_MHz": 0.15}, "H11": {"Vzz_1e21_V_per_m2": 2.92, "asymmetry": 0.04, "isotope": "2H", "quadrupole_coupling_size_MHz": 0.202, "highest_NQR_line_MHz": 0.153}, "H12": {"Vzz_1e21_V_per_m2": 2.77, "asymmetry": 0.03, "isotope": "2H", "quadrupole_coupling_size_MHz": 0.192, "highest_NQR_line_MHz": 0.145}, "H13": {"Vzz_1e21_V_per_m2": 2.7, "asymmetry": 0.04, "isotope": "2H", "quadrupole_coupling_size_MHz": 0.186, "highest_NQR_line_MHz": 0.142}, "H14": {"Vzz_1e21_V_per_m2": 2.89, "asymmetry": 0.12, "isotope": "2H", "quadrupole_coupling_size_MHz": 0.2, "highest_NQR_line_MHz": 0.156}, "H15": {"Vzz_1e21_V_per_m2": 2.88, "asymmetry": 0.04, "isotope": "2H", "quadrupole_coupling_size_MHz": 0.199, "highest_NQR_line_MHz": 0.152}, "H16": {"Vzz_1e21_V_per_m2": 2.83, "asymmetry": 0.05, "isotope": "2H", "quadrupole_coupling_size_MHz": 0.195, "highest_NQR_line_MHz": 0.149}, "H17": {"Vzz_1e21_V_per_m2": 2.65, "asymmetry": 0.02, "isotope": "2H", "quadrupole_coupling_size_MHz": 0.183, "highest_NQR_line_MHz": 0.138}, "H18": {"Vzz_1e21_V_per_m2": 2.95, "asymmetry": 0.07, "isotope": "2H", "quadrupole_coupling_size_MHz": 0.204, "highest_NQR_line_MHz": 0.156}, "H19": {"Vzz_1e21_V_per_m2": 2.78, "asymmetry": 0.04, "isotope": "2H", "quadrupole_coupling_size_MHz": 0.192, "highest_NQR_line_MHz": 0.146}, "H20": {"Vzz_1e21_V_per_m2": 2.71, "asymmetry": 0.08, "isotope": "2H", "quadrupole_coupling_size_MHz": 0.187, "highest_NQR_line_MHz": 0.144}, "H21": {"Vzz_1e21_V_per_m2": 2.7, "asymmetry": 0.1, "isotope": "2H", "quadrupole_coupling_size_MHz": 0.186, "highest_NQR_line_MHz": 0.144}, "P": {"Vzz_1e21_V_per_m2": -4.53, "asymmetry": 0.62}, "O1": {"Vzz_1e21_V_per_m2": 15.3, "asymmetry": 0.56, "Vzz_axis": "at 20° to its shortest bond (to C)", "isotope": "17O", "quadrupole_coupling_size_MHz": 9.45, "highest_NQR_line_MHz": 2.69}, "O2": {"Vzz_1e21_V_per_m2": -14.6, "asymmetry": 0.02, "Vzz_axis": "at 89° to its shortest bond (to C)", "isotope": "17O", "quadrupole_coupling_size_MHz": 9.01, "highest_NQR_line_MHz": 2.7}, "O3": {"Vzz_1e21_V_per_m2": 13.6, "asymmetry": 0.09, "Vzz_axis": "at 36° to its shortest bond (to C)", "isotope": "17O", "quadrupole_coupling_size_MHz": 8.39, "highest_NQR_line_MHz": 2.51}, "O4": {"Vzz_1e21_V_per_m2": 6.66, "asymmetry": 0.17, "Vzz_axis": "towards a neighbouring P", "isotope": "17O", "quadrupole_coupling_size_MHz": 4.12, "highest_NQR_line_MHz": 1.23}, "O5": {"Vzz_1e21_V_per_m2": 15.2, "asymmetry": 0.51, "Vzz_axis": "at 38° to its shortest bond (to C)", "isotope": "17O", "quadrupole_coupling_size_MHz": 9.42, "highest_NQR_line_MHz": 2.7}, "O6": {"Vzz_1e21_V_per_m2": 15.5, "asymmetry": 0.7, "Vzz_axis": "at 20° to its shortest bond (to C)", "isotope": "17O", "quadrupole_coupling_size_MHz": 9.56, "highest_NQR_line_MHz": 2.66}}}, "ground_state": {"method": "r²SCAN+rVV10", "program": "dft", "energy_above_hull_meV_per_atom": 200, "magnetic_order": "none"}, "notes_on_the_results": {"notes": ["By Löwdin's projections, O1's p orbital along the axis of Vzz holds 1.35 electrons, and the two across it 1.78 each on average; O5's p orbital along the axis of Vzz holds 1.27 electrons, and the two across it 1.70 each on average; O6's p orbital along the axis of Vzz holds 1.35 electrons, and the two across it 1.78 each on average. These counts move charge from anions to cations, so they compare only between sites with like neighbours, and to about 0.03 electron. In our tests such counts followed large changes of a gradient, but not always those of about 10%.", "Where the asymmetry is near 1, Vzz's sign and axis say little.", "The remaining notes are on the crystal's structure and ground state.", "The crystal's relaxation moved far from the starting structure."]}, "run_times": {"this_property": ["r²SCAN+rVV10 single point with electric field gradients (46 atoms, 96 k-points): 27 s on 16 vCPUs (AMD EPYC).", "r²SCAN+rVV10 single point (46 atoms, 96 k-points): 42 s on 16 vCPUs (AMD EPYC).", "Together these used 18 vCPU-minutes."]}}